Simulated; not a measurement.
{"fragment": "Rh(CO)", "formula": "RhCO", "covered_by": "O*, 8 in the cell, or 7.9 a nm²", "face": "Rh(111)", "about": "Part of a network of reactions for the thermal atomic layer deposition of Rh on itself. The slab was cut from the crystal at rev-vdW-DF2's lattice (a = 3.811 Å), and is 6.6 Å thick, with its lowest 50% of atoms held. In rev-vdW-DF2's tests of this slab with Cl, CO and an adatom, a finer k-mesh than the energies' moved an energy of adsorption by up to 0.01 eV (0.6%), a wider cell (where the site was the same) by 0.04 eV (2.1%), and more held layers by 0.06 eV (3.0%), where the percentages are of those energies' mean size. The clean slab has no moment in rev-vdW-DF2, but r²SCAN+rVV10 has a magnetic state that is 3 meV an atom lower, which isn't used.", "method": "Plane-wave PAW DFT in our DFT code. rev-vdW-DF2 made the structures and vibrations, from starts that learned potentials proposed, and r²SCAN+rVV10, optB88-vdW and RPBE are single points on those structures. optB88-vdW is close kin to rev-vdW-DF2, so their agreement shows little. RPBE has no dispersion, so it binds large fragments too weakly, to the slab and to each other. A star marks what is adsorbed. Energies are electronic, with no zero-point energy unless they say so. PET-MAD ran with D3 dispersion. The slab is Rh64, with its lowest 32 atoms held, in a cell of 1.01 nm² by 22.5 Å, with a dipole correction. Its k-mesh is 2×2 shifted for structures and 3×3 shifted for energies, which are extrapolated from a Gaussian smearing of 0.2 eV. Each energy had a search for lower electronic states. rev-vdW-DF2's also tested for a magnet, and the other methods have spin only where it found one. In a bond or a structure the slab's atoms are marked (s) and the layer's (l), and z is from the slab's highest atom under the layer alone. Atoms count as bonded within 1.22 times the sum of their covalent radii plus 0.1 Å, and hollows of different stacking aren't told apart. Wavenumbers are with the slab held still, so by the reduced mass the stretch of a bond to one of its atoms is too low, by up to about half where that atom is much the lighter. The layer is held still too, so the stretch of a heavy atom's bond to one of its light atoms can be several times too low. The layer's copies are spectators, and whatever the equation names is added to them. Every structure has that same count, which stay whole on the slab but are arranged anew, and its energy is taken against the layer alone, as its own search arranged it, which needn't be the lowest way. What is added can squeeze the spectators into the rest of a small cell, which can cost more than on a wide face at this coverage. Only a metal atom that is added, bare or in a complex, may bond to spectators, and not if one of its ligands is their like. Any other bond to one counts as another species, and so as another step. Whether such a layer would form, or last at a process's temperature, isn't tested here.", "the_layer_alone_in_rev-vdW-DF2": {"copies_by_their_bonds": {"O to 3 Rh": 8}}, "known_errors": ["Against 9 binding energies of H, O and small molecules on Ru, Rh and Ir, derived from measurements, the mean absolute error was 0.33 eV (29% of the mean size) in rev-vdW-DF2, 0.49 (43%) in r²SCAN+rVV10, 0.33 (29%) in optB88-vdW and 0.29 (25%) in RPBE. In rev-vdW-DF2, all of them were too strong. RPBE's error is mostly that of NH₃ and two alkanes, which it binds too weakly or not at all. In rev-vdW-DF2, 7 differences between them of over 0.2 eV (0.61 on average) were 25% off, and 100% had the right sign. So rev-vdW-DF2 missed our pass mark (0.2 eV and 25%, with differences under 50% off and 85% right in sign). Trends between faces are barely tested. No measured case had a halogen, a precursor or a large ligand, or was on Mo or a compound.", "In all 26 whole reactions that were checked against tabulated enthalpies (of metal halides, carbonyls and RuO₄), all four methods put the way from the gaseous precursor to the film too far uphill, by a mean 1.6 to 1.9 eV a molecule (47% to 57% of the mean size). Their spread doesn't show this error, and how it's shared among the steps is unknown.", "That check is of clean faces. Among spectators only two values were checked, water's binding among O on Ru and CO's barrier to burning among O on Rh (with 0.44 of a layer, against the measured 0.5), and the mean absolute error was 0.18 eV (20% of the mean size) in rev-vdW-DF2, 0.33 (37%) in r²SCAN+rVV10, 0.18 (21%) in optB88-vdW and 0.27 (30%) in RPBE. These are too few for a pass.", "A lower arrangement may exist. A fragment that is no step's reactant has seldom had such a start.", "Of 161 random states and tops on covered faces, a search twice as long from another seed found one lower by over 0.1 eV for 29 (18%), by 1.12 eV at most, and only a higher one for 25. It found one for 1 of the 2 that had none.", "In 14 random cases with no spin in the narrower cells, VASP's r²SCAN+rVV10 gave the saddles' heights over their two ends within 0.008 eV of this program's on average (1.0% of their mean size), and 0.04 eV at worst."], "search": "The learned potential PET-MAD relaxed 72 starts, and then 48 changes to the lowest. Another learned potential relaxed the lowest again. DFT relaxed 4 of the proposed structures.", "reaction": "Rh(solid) + CH4(g) + H2O(g) → Rh(CO)* + 3 H2(g)", "its_energy_eV": {"covered": {"rev-vdW-DF2": 3.12, "r²SCAN+rVV10": 3.36, "optB88-vdW": 2.91, "RPBE": 3.23, "range": "0.45 eV, 14% of their mean size (0.45 eV without RPBE)", "signs": "agree"}, "clean": {"rev-vdW-DF2": 2.05, "r²SCAN+rVV10": 2.22, "optB88-vdW": 1.92, "RPBE": 2.25}}, "rise_from_the_clean_face_eV": {"rev-vdW-DF2": 1.06, "r²SCAN+rVV10": 1.14, "optB88-vdW": 0.99, "RPBE": 0.98, "range": "0.16 eV, 15% of their mean size (0.15 eV without RPBE)", "signs": "agree"}, "in_rev-vdW-DF2": {"bonded": "Rh to 3 Rh; Rh to a spectator's O", "bonded_on_the_clean_face": "Rh to 3 Rh; C to 1 Rh", "bonds_to_the_slab_Å": {"Rh1–Rh(s)": [2.51, 2.81, 2.85]}, "own_bonds_Å": {"Rh1–C2": 1.87, "C2–O3": 1.15}, "bader_charge_e": 0.34, "bader_charges_e": {"Rh1": 0.48, "C2": 0.94, "O3": -1.08}, "work_function_eV": {"the_layer_alone": 6.42, "with_it": 6.04}, "wavenumbers_cm-1": "29 83 104 154 171 428 460 501 1997", "to_the_nearest_spectators_Å": ["Rh1–O(l) 1.96", "O3–O(l) 2.86", "Rh1–O(l) 3.29"], "structure_Å": "Rh1 0.00 0.00 2.09; C2 -1.07 -1.27 2.94; O3 -1.70 -1.97 3.61; Rh(s) 0.32 -1.85 0.00; Rh(s) -1.04 0.40 -0.16; Rh(s) 1.72 0.46 -0.13; O(l) 1.17 1.46 1.49; O(l) -2.27 -3.43 1.22; O(l) 1.60 -2.74 1.21"}, "run_times": ["a search for a fragment's layers with the learned potential PET-MAD (84 atoms): 712 s on 16 vCPUs (AMD EPYC).", "anneals by molecular dynamics, and relaxations with a learned potential, and not DFT (72 atoms): 113 s on one shared H100.", "relaxations with a learned potential, and not DFT, 2 runs (72 to 75 atoms): 1 s each on one shared H100.", "rev-vdW-DF2 relaxation of a slab in our DFT code, 9 runs (72 to 75 atoms): 29 to 452 s each on 16 vCPUs (AMD EPYC, Intel Xeon).", "rev-vdW-DF2 single point on a slab in our DFT code, with a search for lower electronic states, 3 runs (72 to 75 atoms): 22 to 355 s each on 16 vCPUs (AMD EPYC, Intel Xeon).", "a search for a fragment's poses with the learned potential PET-MAD (67 atoms): 126 s on 16 vCPUs (AMD EPYC).", "a search for a fragment's poses among spectators with the learned potential PET-MAD (75 atoms): 274 s on 16 vCPUs (AMD EPYC).", "r²SCAN+rVV10 single point on a slab in our DFT code, with a search for lower electronic states, 2 runs (72 to 75 atoms): 107 to 413 s each on 16 vCPUs (AMD EPYC, Intel Xeon).", "optB88-vdW single point on a slab in our DFT code, with a search for lower electronic states, 2 runs (72 to 75 atoms): 33 to 57 s each on 16 vCPUs (AMD EPYC).", "RPBE single point on a slab in our DFT code, with a search for lower electronic states, 2 runs (72 to 75 atoms): 30 to 68 s each on 16 vCPUs (AMD EPYC, Intel Xeon).", "rev-vdW-DF2 force constants of an adsorbate by finite differences in our DFT code (75 atoms): 364 s on 16 vCPUs (Intel Xeon)."]}